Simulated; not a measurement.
{"formula": "Ba5Pt2Ag", "space_group": "I4/mcm", "property": "Bader charges", "method": {"name": "r²SCAN, with Bader's analysis of the density", "program": "our DFT code", "known_error": "In our tests on over 100 crystals, our DFT code's and VASP's mean charges of an element differed by 0.01 e in the median, and by about 0.3 e at most, in perchlorates, where our DFT code's match a calculation with all the electrons."}, "notes": ["A Bader charge is not an oxidation state: in a salt it's usually smaller, and in an alloy it also counts how the atoms share the space.", "Our own script averages the atoms' charges, and gives any maximum of the density on a bond between two like atoms of a non-metal or metalloid to those atoms.", "Electrons between the atoms, as in an electride, count as an atom's unless the density has a maximum there.", "The values leave out spin–orbit coupling."], "structure": {"cell": {"a": 8.577, "c": 16.011}, "sites": [["Ba", "4c", 0, 0, 0], ["Ba", "16l", 0.1679, 0.6679, 0.1319], ["Pt", "8h", 0.3706, 0.8706, 0], ["Ag", "4a", 0, 0, 0.25]], "relaxed_in": "r²SCAN", "starting_structure": "a calculated one from the Alexandria database"}, "values": {"mean_charges_e": {"Ba": 1.0, "Pt": -1.7, "Ag": -1.59}, "mean_basin_volumes_Å3": {"Ba": 33.8, "Pt": 37.0, "Ag": 51.2}}, "ground_state": {"method": "r²SCAN", "program": "our DFT code", "energy_above_hull_meV_per_atom": 44, "magnetic_order": "none"}, "run_times": {"this_property": ["Our DFT code, r²SCAN single point with Bader charges (16 atoms, 147 k-points): 65 s on 4 vCPUs (Intel Xeon)."]}}